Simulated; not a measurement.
{"material": "amorphous SiO₂/largely crystalline HfO₂ with an oxide layer of Dy, at 10.9×10¹⁴ cations/cm²", "family": "thinner and thicker dipole layers between amorphous silica and largely crystalline hafnia", "design": {"dopant": "Dy", "codopant": null, "share": 50, "cations": 12}, "added_cations_1e14_per_cm2": {"Dy": 10.88}, "method": "Learned potentials made this structure. NEP89 quenched the two films, and PET-MAD relaxed them, and then, with every mass set to 25 u, melted the middle of the stack at 5000 K, held it at 3200 K for 4.5 ps, cooled it to 1400 K in 9 ps and then to 100 K, and relaxed it. r²SCAN in our DFT code at 500 eV (PAW, Γ point, dipole correction) then relaxed it for up to 12 steps, towards 0.12 eV/Å. Atoms tagged 0 stayed where the potentials put them, and those tagged 2 moved as one body. The undoped stacks' and crystalline oxides' values were calculated beforehand in our DFT code, with the same PAW files. A threshold shift is the vacuum step of a blank, which is the same stack with a layer of HfO₂, less this stack's. The learned potential is poor for open 4f shells, so it melted Y in place of Dy, and only the DFT relaxation tells the two apart. There Dy is trivalent, with its 4f electrons held in the core, so their levels are left out of the gap. The blank's layer has as many cations as this one. What HSE06 adds to the blank is taken from a blank with eight. No cell was tested for whether bonds still join the silica to the hafnia.", "check_against_measurements": "At this dose the method failed its check. With La, Al and Y, mean shifts from the blank were 0.37 V off, where predicting no shift gives 0.29, though the three came out in the measured order. From the stack with no layer, which wasn't the check's zero, they were 0.20 V off. The measured values were interpolated or scaled from other doses, and the other elements and quantities are unchecked at this one. Measured with Dy alone, in other stacks: about −0.25 V from a 1 nm cap, of which an unknown share reached the interface (Van Elshocht et al., Journal of Vacuum Science and Technology B 27, 209, 2009).", "limits": "There is no silicon channel, gate metal or fixed charge, and the layer was put at the interface by hand. The potentials have no explicit long-range electrostatics. PET-MAD's energies favour large dipoles more than r²SCAN's do, so it probably exaggerates differences between layers. The slab's free faces can set its gap. The melt's height is fixed by an assumed volume for each oxide, which the added thickness mostly repeats.", "note": "This is one small glass. Its step scatters from glass to glass by 0.6 to 1.2 V, depending on the layer, so only the mean of many is a prediction. A state's shares are as our DFT code divides it among the atoms, and another division would give other shares.", "caution": "Some of these results are doubtful; see the notes after them.", "zero_of_the_shifts": "The blank only adds HfO₂ to HfO₂, which should shift nothing, yet its vacuum step lies 0.41 ± 0.05 V from that of the stack with no layer, for an unknown cause. So the zero of these shifts is unsure by about that much, and those from the blank were mostly more negative than the measured ones.", "threshold_shift_of_all_cells_V": {"mean": -0.648, "standard_error": 0.07, "cells": 127, "mean_from_the_stack_with_no_layer": -0.243}, "r2SCAN": {"vacuum_step_hafnia_less_silica_eV": 0.074, "slab_gap_eV": 3.615, "highest_filled_state_shares": {"O": 0.93, "Si": 0.0, "Hf": 0.02, "Dy": 0.05}, "lowest_empty_state_shares": {"O": 0.68, "Si": 0.27, "Hf": 0.0, "Dy": 0.05}, "threshold_shift_V": -2.203, "largest_force_left_eV_per_angstrom": 0.214, "dopants": {"Dy": {"effective_coordination_number": 5.28, "oxygen_bond_angstrom": 2.242, "share_of_its_oxygens_on_Si": 0.38, "share_of_its_oxygens_on_Hf": 0.54}}, "Si_O_Si_bridges": 41, "oxygens_on_one_Si": 14, "O_O_bonds": 0}, "structure_from_the_learned_potentials": {"cell_angstrom": [10.5, 10.5, 31.0], "elements": "O Si O O O O O O O O O O O Si Si Si O O Si Si O O O O Si Si O Si Si O Si O Si O O O O Si O Si Si O O O Si O O O O O Si O O O O O O O Si O Si O Si O O Si Si Si Si O O O O Hf O O O Hf O O O Hf O O Hf O O Hf Hf O O Hf O O O O Hf O O O O Hf Hf O Hf O Hf Hf O Hf O O O Hf O O Hf O O Hf O O O Hf Hf O Hf O O O O Hf Hf O O Hf O O O O O Hf O O O Dy O Dy O O O Dy O Dy Dy O O Dy O O Dy O Dy O O Dy O O Dy O Dy Dy O O", "tags": "100110001110111100110010000011100110110001111101011010011110000111001100121121222111221122211111122121222221211212221121221121112212211221112221111111111111111111111111111111", "positions_angstrom": [[6.777, 8.487, 15.402], [8.002, 7.991, 6.309], [7.133, 3.147, 7.68], [7.81, 6.612, 9.894], [1.112, 4.396, 13.1], [8.863, 3.274, 5.773], [6.727, 7.056, 5.923], [1.797, 2.548, 8.759], [0.308, 3.705, 10.57], [5.005, 5.821, 10.324], [3.758, 0.612, 13.367], [3.029, 1.208, 6.845], [6.235, 6.602, 13.501], [4.862, 10.353, 12.506], [7.783, 3.022, 14.18], [4.141, 6.845, 16.651], [7.755, 9.486, 5.648], [6.931, 1.698, 5.424], [2.49, 1.208, 14.202], [10.499, 7.638, 12.896], [6.109, 5.636, 8.056], [7.339, 0.576, 7.784], [8.682, 0.468, 11.834], [2.779, 5.827, 8.661], [5.842, 5.8, 6.468], [6.678, 1.872, 8.551], [9.803, 2.257, 8.228], [6.895, 0.259, 6.225], [4.389, 8.944, 9.779], [2.443, 5.409, 11.129], [0.961, 4.892, 11.617], [10.271, 7.116, 8.44], [10.006, 3.238, 6.91], [0.058, 9.235, 12.194], [0.767, 4.377, 16.312], [5.298, 10.439, 6.227], [7.167, 1.913, 10.087], [7.394, 1.514, 11.642], [10.113, 4.796, 7.356], [2.876, 5.554, 7.061], [8.895, 7.682, 9.099], [5.331, 9.004, 13.207], [7.685, 2.866, 12.489], [4.417, 10.007, 10.977], [5.735, 7.892, 14.318], [6.425, 2.841, 14.991], [8.03, 8.326, 7.894], [2.903, 2.466, 15.157], [1.516, 6.285, 6.476], [1.25, 1.475, 13.221], [9.844, 10.138, 10.99], [4.183, 9.732, 8.393], [6.138, 0.824, 12.316], [0.881, 2.665, 6.26], [4.234, 6.1, 6.338], [9.267, 8.962, 10.035], [4.399, 0.492, 16.961], [3.28, 7.822, 10.191], [3.386, 6.2, 10.103], [3.01, 3.944, 6.868], [10.464, 6.344, 7.017], [6.355, 4.455, 5.653], [4.367, 0.51, 7.431], [8.927, 2.034, 14.791], [0.164, 0.871, 10.263], [6.177, 6.542, 9.41], [2.219, 2.569, 7.179], [7.271, 3.165, 6.068], [0.368, 2.366, 9.539], [5.763, 8.105, 9.464], [9.401, 7.14, 6.01], [5.075, 1.674, 8.333], [0.184, 7.394, 17.444], [9.227, 10.008, 25.149], [3.938, 1.866, 21.807], [0.466, 1.906, 21.931], [5.727, 8.545, 23.755], [9.311, 5.943, 21.509], [2.227, 0.768, 23.569], [2.228, 3.293, 23.757], [7.478, 0.802, 25.524], [7.544, 8.371, 20.106], [10.087, 4.301, 18.867], [7.483, 7.141, 21.93], [7.476, 7.426, 24.045], [3.976, 6.053, 25.516], [5.125, 5.608, 16.833], [3.925, 3.143, 20.066], [2.228, 10.01, 25.15], [3.978, 8.86, 25.576], [9.225, 0.762, 23.566], [5.733, 0.438, 21.423], [7.706, 4.657, 21.186], [5.697, 1.774, 19.864], [2.101, 1.767, 19.823], [7.405, 1.894, 21.906], [7.342, 2.977, 20.08], [3.978, 0.802, 25.52], [2.228, 8.543, 23.758], [9.717, 9.612, 15.877], [5.728, 6.019, 23.563], [2.205, 5.77, 21.433], [3.977, 2.178, 24.049], [9.227, 3.288, 23.76], [5.728, 4.762, 25.145], [7.474, 3.612, 25.575], [3.976, 7.429, 24.047], [0.491, 3.097, 20.196], [7.476, 8.86, 25.572], [4.036, 8.332, 20.126], [3.99, 7.126, 21.834], [0.479, 3.609, 25.575], [7.528, 9.862, 21.565], [5.728, 10.011, 25.149], [9.229, 8.539, 23.757], [0.475, 6.05, 25.525], [9.262, 0.516, 21.428], [2.546, 9.601, 19.861], [9.231, 6.012, 23.564], [2.287, 0.42, 21.415], [2.222, 6.017, 23.566], [3.978, 3.612, 25.575], [0.547, 7.122, 21.926], [9.439, 0.192, 17.631], [0.477, 7.423, 24.05], [4.091, 9.792, 21.718], [5.721, 5.679, 21.47], [2.29, 6.958, 19.764], [0.478, 8.859, 25.576], [7.477, 6.053, 25.516], [5.733, 9.526, 19.714], [2.227, 4.761, 25.148], [7.476, 2.175, 24.05], [0.957, 9.931, 17.877], [5.643, 4.338, 19.86], [0.478, 2.174, 24.049], [5.727, 3.294, 23.754], [5.859, 6.965, 19.942], [2.184, 4.34, 19.822], [0.372, 4.604, 21.553], [5.73, 0.768, 23.568], [9.228, 4.76, 25.149], [0.475, 0.8, 25.52], [7.462, 7.996, 18.034], [8.338, 5.61, 16.794], [9.271, 3.64, 16.754], [3.936, 4.619, 21.641], [2.368, 1.273, 17.416], [1.063, 7.646, 14.076], [0.461, 9.929, 21.439], [10.472, 1.816, 17.365], [0.564, 8.549, 19.65], [9.099, 9.816, 19.519], [8.712, 7.544, 16.152], [2.213, 4.54, 14.9], [7.452, 0.63, 17.326], [9.188, 1.976, 19.981], [5.925, 9.51, 17.311], [9.006, 7.484, 13.522], [3.815, 2.937, 18.054], [1.482, 8.566, 16.146], [2.608, 6.345, 16.424], [7.964, 5.799, 12.694], [4.368, 7.641, 15.214], [7.361, 3.421, 18.095], [10.163, 0.419, 14.138], [4.192, 7.975, 17.836], [1.836, 0.111, 15.266], [1.216, 5.575, 18.075], [0.009, 6.336, 11.748], [5.683, 2.276, 16.967], [6.752, 5.676, 18.189], [8.422, 4.508, 14.261], [9.192, 7.125, 19.947]]}, "structure_after_r2SCAN": {"cell_angstrom": [10.5, 10.5, 31.0], "elements": "O Si O O O O O O O O O O O Si Si Si O O Si Si O O O O Si Si O Si Si O Si O Si O O O O Si O Si Si O O O Si O O O O O Si O O O O O O O Si O Si O Si O O Si Si Si Si O O O O Hf O O O Hf O O O Hf O O Hf O O Hf Hf O O Hf O O O O Hf O O O O Hf Hf O Hf O Hf Hf O Hf O O O Hf O O Hf O O Hf O O O Hf Hf O Hf O O O O Hf Hf O O Hf O O O O O Hf O O O Dy O Dy O O O Dy O Dy Dy O O Dy O O Dy O Dy O O Dy O O Dy O Dy Dy O O", "tags": "100110001110111100110010000011100110110001111101011010011110000111001100121121222111221122211111122121222221211212221121221121112212211221112221111111111111111111111111111111", "positions_angstrom": [[6.908, 8.064, 15.119], [8.002, 7.991, 6.309], [7.133, 3.147, 7.68], [7.836, 6.574, 9.867], [1.032, 4.321, 12.997], [8.863, 3.274, 5.773], [6.727, 7.056, 5.923], [1.797, 2.548, 8.759], [0.288, 3.676, 10.499], [5.02, 5.78, 10.301], [3.797, 0.531, 13.05], [3.029, 1.208, 6.845], [6.323, 6.496, 12.962], [5.029, 10.299, 12.388], [7.617, 3.043, 13.988], [4.323, 6.494, 16.28], [7.755, 9.486, 5.648], [6.931, 1.698, 5.424], [2.558, 0.995, 13.967], [10.587, 7.552, 12.733], [6.109, 5.636, 8.056], [7.339, 0.576, 7.784], [8.768, 0.497, 11.766], [2.779, 5.827, 8.661], [5.842, 5.8, 6.468], [6.678, 1.872, 8.551], [9.803, 2.257, 8.228], [6.895, 0.259, 6.225], [4.458, 8.903, 9.73], [2.496, 5.339, 11.112], [0.978, 4.845, 11.522], [10.271, 7.116, 8.44], [10.006, 3.238, 6.91], [0.12, 9.145, 12.1], [0.982, 4.022, 15.987], [5.298, 10.439, 6.227], [7.189, 1.89, 10.053], [7.485, 1.516, 11.595], [10.113, 4.796, 7.356], [2.876, 5.554, 7.061], [8.895, 7.682, 9.099], [5.439, 8.946, 13.095], [7.683, 2.968, 12.294], [4.68, 10.009, 10.84], [5.841, 7.645, 13.985], [6.207, 2.783, 14.647], [8.03, 8.326, 7.894], [3.028, 2.189, 14.968], [1.516, 6.285, 6.476], [1.252, 1.371, 13.12], [9.903, 10.114, 10.972], [4.183, 9.732, 8.393], [6.286, 0.802, 12.34], [0.881, 2.665, 6.26], [4.234, 6.1, 6.338], [9.24, 8.968, 10.018], [4.589, 0.084, 16.552], [3.346, 7.806, 10.202], [3.419, 6.174, 10.103], [3.01, 3.944, 6.868], [10.464, 6.344, 7.017], [6.355, 4.455, 5.653], [4.367, 0.51, 7.431], [8.707, 1.977, 14.528], [0.23, 0.815, 10.195], [6.199, 6.503, 9.418], [2.219, 2.569, 7.179], [7.271, 3.165, 6.068], [0.374, 2.324, 9.521], [5.8, 8.055, 9.375], [9.401, 7.14, 6.01], [5.075, 1.674, 8.333], [0.428, 7.126, 17.136], [9.496, 9.496, 24.705], [4.214, 1.374, 21.37], [0.67, 1.432, 21.487], [5.996, 8.032, 23.312], [9.571, 5.446, 21.074], [2.496, 0.255, 23.125], [2.496, 2.78, 23.313], [7.746, 0.289, 25.081], [7.798, 7.88, 19.727], [10.309, 3.726, 18.481], [7.742, 6.621, 21.488], [7.745, 6.914, 23.601], [4.244, 5.54, 25.073], [5.379, 5.316, 16.415], [4.192, 2.688, 19.68], [2.496, 9.497, 24.706], [4.247, 8.348, 25.133], [9.494, 0.249, 23.122], [5.992, -0.043, 20.983], [8.003, 4.151, 20.705], [5.97, 1.314, 19.418], [2.377, 1.32, 19.404], [7.731, 1.411, 21.412], [7.634, 2.492, 19.592], [4.246, 0.29, 25.076], [2.496, 8.03, 23.314], [9.873, 9.252, 15.671], [5.996, 5.506, 23.12], [2.467, 5.305, 21.002], [4.246, 1.665, 23.606], [9.496, 2.775, 23.317], [5.996, 4.249, 24.702], [7.743, 3.099, 25.131], [4.244, 6.916, 23.603], [0.784, 2.634, 19.823], [7.745, 8.348, 25.128], [4.271, 7.856, 19.717], [4.249, 6.629, 21.404], [0.747, 3.096, 25.131], [7.762, 9.364, 21.197], [5.997, 9.498, 24.705], [9.497, 8.027, 23.313], [0.743, 5.538, 25.081], [9.501, 0.019, 20.995], [2.804, 9.144, 19.436], [9.499, 5.499, 23.12], [2.561, -0.064, 20.983], [2.49, 5.504, 23.123], [4.246, 3.099, 25.131], [0.809, 6.647, 21.47], [9.637, -0.139, 17.404], [0.745, 6.91, 23.607], [4.348, 9.306, 21.304], [5.985, 5.189, 21.041], [2.537, 6.511, 19.348], [0.746, 8.346, 25.133], [7.745, 5.54, 25.073], [5.988, 9.063, 19.329], [2.495, 4.248, 24.704], [7.745, 1.662, 23.607], [1.129, 9.698, 17.611], [5.926, 3.854, 19.446], [0.746, 1.662, 23.605], [5.996, 2.782, 23.311], [6.088, 6.492, 19.529], [2.424, 3.89, 19.4], [0.641, 4.132, 21.153], [5.998, 0.256, 23.124], [9.496, 4.247, 24.705], [0.744, 0.287, 25.077], [7.654, 7.577, 17.67], [8.781, 5.315, 16.703], [9.456, 3.332, 16.336], [4.198, 4.134, 21.213], [2.63, 0.923, 17.028], [1.205, 7.448, 13.842], [0.731, 9.475, 21.042], [10.55, 1.331, 16.422], [0.812, 8.11, 19.283], [9.317, 9.284, 19.195], [8.918, 7.21, 15.834], [2.431, 4.263, 14.608], [7.648, 0.221, 17.013], [9.497, 1.372, 19.374], [6.136, 9.12, 17.003], [9.12, 7.295, 13.367], [4.089, 2.534, 17.666], [1.694, 8.282, 15.849], [2.788, 5.974, 16.132], [8.133, 5.628, 12.442], [4.466, 7.281, 14.824], [7.584, 3.02, 17.621], [10.224, 0.462, 14.319], [4.386, 7.618, 17.463], [2.035, -0.187, 14.984], [1.282, 5.227, 17.736], [0.06, 6.284, 11.54], [5.876, 1.872, 16.602], [6.975, 5.264, 17.803], [8.291, 4.501, 14.198], [9.454, 6.621, 19.509]]}, "notes_on_the_results": {"known_limit": "Where our DFT code holds a lanthanide's 4f shell in the core, it uses pslibrary's PAW files with an added f projector. That projector was set by agreement with VASP, so a repeat in VASP isn't wholly independent. "}, "run_times": ["melt and quench of 2 cells with the learned potential PET-MAD, 64 runs (174 atoms): 2,479 to 5,408 s each on 4 vCPUs (AMD EPYC, Intel Xeon).", "r²SCAN relaxation in our DFT code, 127 runs (174 atoms): 151 to 1,354 s each on 16 vCPUs (AMD EPYC, Intel Xeon).", "HSE06 single point in our DFT code, 4 runs (174 atoms): 646 to 1,273 s each on 16 vCPUs (AMD EPYC, Intel Xeon)."]}